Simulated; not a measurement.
{"fragment": "Al(C2H5)2(hfac)", "formula": "AlC9H11O2F6", "abbreviations": {"hfac": "hexafluoroacetylacetonate, C5HO2F6"}, "face": "η₂-CuAl(001)", "about": "Part of a network of reactions for the thermal atomic layer deposition of CuAl on itself. The slab was cut from the crystal at rev-vdW-DF2's lattice (a = 12.064, b = 4.085, c = 6.914 Å), and is 11.3 Å thick, with its lowest 70% of atoms held and Al and Cu outermost. That cell is monoclinic, with β = 124.9°. In rev-vdW-DF2 it had the lowest surface energy of 43 endings of 6 low-index faces that aren't polar, each in its smallest cell, at chemical potentials midway between those of the film's equilibria with its two neighbouring solids. In rev-vdW-DF2's tests of this slab with Cl, CO and an adatom, a finer k-mesh than the energies' moved an energy of adsorption by up to 0.02 eV (1.6%), a wider cell (where the site was the same) by 0.01 eV (1.1%), and more held layers by 0.05 eV (3.6%), where the percentages are of those energies' mean size. The film is taken to be this form of the crystal, though it may grow in another, or be amorphous.", "method": "Plane-wave PAW DFT. rev-vdW-DF2 made the structures and vibrations, from starts that learned potentials proposed, and r²SCAN+rVV10, optB88-vdW and RPBE are single points on those structures. optB88-vdW is close kin to rev-vdW-DF2, so their agreement shows little, and RPBE has no dispersion, so it binds large fragments too weakly. A star marks what is adsorbed. Each fragment is alone in its cell on a clean face, where a film that grows is crowded and rough. Energies are electronic, with no zero-point energy unless they say so. The slab is Al72Cu66, with its lowest 96 atoms held, in a cell of 1.48 nm² by 32.5 Å, with a dipole correction. Its k-mesh is 2×2 shifted for structures and 3×3 shifted for energies, which are extrapolated from a Gaussian smearing of 0.2 eV. Each energy had a search for lower electronic states. rev-vdW-DF2's also tested for a magnet, and the other methods have spin only where it found one. Free molecules and solids were relaxed in rev-vdW-DF2 too, in cells and meshes of their own, and each method has one cutoff for them and the slab. Atoms count as bonded within 1.22 times the sum of their covalent radii plus 0.1 Å, and hollows of different stacking aren't told apart. Wavenumbers are with the slab held still, so by the reduced mass the stretch of a bond to one of its atoms is too low, by up to about half where that atom is much the lighter.", "search": "The learned potential PET-MAD relaxed 112 starts, which were made by docking it at random sites. It then tried 96 changes to the lowest. Another learned potential relaxed 144 more starts. DFT relaxed 4 of the proposed structures.", "known_errors": ["Against 9 binding energies of H, O and small molecules on Ru, Rh and Ir, derived from measurements, the mean absolute error was 0.33 eV (29% of the mean size) in rev-vdW-DF2, 0.49 (43%) in r²SCAN+rVV10, 0.33 (29%) in optB88-vdW and 0.29 (25%) in RPBE. In rev-vdW-DF2, all of them were too strong. RPBE's error is mostly that of NH₃ and two alkanes, which it binds too weakly or not at all. In rev-vdW-DF2, 7 differences between them of over 0.2 eV (0.61 on average) were 25% off, and 100% had the right sign. So rev-vdW-DF2 missed our pass mark (0.2 eV and 25%, with differences under 50% off and 85% right in sign). Trends between faces are barely tested. No measured case had a halogen, a precursor or a large ligand, or was on Mo or a compound.", "In all 26 whole reactions that were checked against tabulated enthalpies (of metal halides, carbonyls and RuO₄), all four methods put the way from the gaseous precursor to the film too far uphill, by a mean 1.6 to 1.9 eV a molecule (47% to 57% of the mean size). Their spread doesn't show this error, and how it's shared among the steps is unknown.", "A random 75 early fragments were searched again, about three times as hard and from another seed. In rev-vdW-DF2 that found a state over 0.1 eV lower (3% of a mean formation energy) in 6 of them, by at most 0.8 eV. The larger ones among them had had about 50 to 65 starts on PET-MAD, where later ones have 112."], "first_starts_that_became_something_else_on_PET-MAD": {"Al(CF2C(O)CHC(CF3)O)(C2H5)2* + F*": 25, "Al(C2H5)(hfac)* + C2H5*": 13, "Al(CF2C(O)CHC(CF3)O)(C2H5)* + C2H5* + F*": 5, "Al(CF3C(O)CHC(CF)O)(C2H5)2* + 2 F*": 2, "others": 1}, "adsorption_energy_eV": {"reaction": "Al(C2H5)2(hfac)(g) → Al(C2H5)2(hfac)*", "rev-vdW-DF2": -2.87, "r²SCAN+rVV10": -3.13, "optB88-vdW": -3.16, "RPBE": -0.69, "range": "2.47 eV, 100% of their mean size (0.29 eV without RPBE)", "signs": "agree"}, "formation_energy_eV": {"reaction": "Al(solid) + 9 CH4(g) + 2 H2O(g) + 6 HF(g) → Al(C2H5)2(hfac)* + 17.5 H2(g)", "rev-vdW-DF2": 7.85, "r²SCAN+rVV10": 8.6, "optB88-vdW": 7.03, "RPBE": 12.29, "range": "5.26 eV, 59% of their mean size (1.57 eV without RPBE)", "signs": "agree"}, "desorption": {"about": "Whole, by detailed balance with an ideal gas, assuming that every collision sticks with no barrier, on 15 sites a nm². It may react sooner. The adsorbate's atoms vibrate harmonically on a rigid slab, with imaginary modes and those under 50 cm⁻¹ raised to that, which understates the entropy of what is loosely bound.", "°C": [200, 300, 400], "rev-vdW-DF2_zero_point_change_on_adsorbing_eV": -0.03, "free_energy_of_adsorption_at_10_Pa_eV": {"rev-vdW-DF2": [-1.28, -0.95, -0.62], "r²SCAN+rVV10": [-1.54, -1.21, -0.88], "optB88-vdW": [-1.58, -1.24, -0.91]}, "log10_rate_constant_per_s": {"rev-vdW-DF2": [-10.0, -4.7, -1.1], "r²SCAN+rVV10": [-12.7, -7.0, -3.0], "optB88-vdW": [-13.1, -7.3, -3.3], "range": [3.1, 2.6, 2.2]}, "unbound_at_this_structure_or_too_weakly_bound_for_a_rate_in": ["RPBE"]}, "in_rev-vdW-DF2": {"bonded": "O to 1 Al (×2); C to 1 Al", "bonds_to_the_slab_Å": {"O16–Al(s)": [1.91], "C17–Al(s)": [2.21], "O21–Al(s)": [1.95]}, "own_bonds_Å": {"Al1–C2": 1.96, "C2–C5": 1.54, "Al1–C9": 2.0, "C9–C12": 1.53, "Al1–O16": 1.92, "O16–C17": 1.47, "C17–C18": 1.47, "C18–C20": 1.36, "Al1–O21": 1.89, "C20–O21": 1.4, "C20–C22": 1.51, "C22–F23": 1.37, "C22–F24": 1.36, "C22–F25": 1.35, "C17–C26": 1.52, "C26–F27": 1.36, "C26–F28": 1.36, "C26–F29": 1.37}, "bader_charge_e": -1.85, "bader_charges_e": {"Al1": 2.35, "C2": -0.66, "C5": 0.03, "C9": -0.64, "C12": 0.03, "O16": -1.4, "C17": 0.02, "C18": -0.04, "C20": 0.44, "O21": -1.41, "C22": 1.72, "F23": -0.65, "F24": -0.61, "F25": -0.63, "C26": 1.7, "F27": -0.62, "F28": -0.64, "F29": -0.66}, "work_function_eV": {"clean": 4.1, "with_it": 4.36}, "largest_move_of_a_slab_atom_Å": 0.44, "wavenumbers_cm-1": "34 46 46 51 53 64 68 82 97 102 115 122 134 155 161 171 173 197 208 219 228 255 280 292 323 339 357 363 411 445 465 485 514 529 547 573 583 601 617 624 645 683 704 731 755 818 856 871 901 909 921 939 971 981 992 1030 1049 1067 1091 1106 1140 1170 1186 1199 1217 1257 1289 1359 1367 1375 1402 1439 1447 1451 1462 1583 2730 2916 2922 2925 2926 2968 2977 2986 2996 3003 3095", "poses_and_their_eV_above_it_on_the_structures_mesh": [["O to 1 Al (×2); C to 1 Al", 0.0], ["O to 1 Al (×2); C to 1 Al", 0.04], ["O to 1 Al (×2); C to 1 Cu", 0.17]], "structure_Å": "Al1 0.00 0.00 2.96; C2 0.19 -0.33 4.89; H3 0.31 0.66 5.36; H4 1.09 -0.90 5.16; C5 -1.06 -1.02 5.47; H6 -1.99 -0.46 5.24; H7 -1.19 -2.04 5.05; H8 -1.01 -1.13 6.56; C9 -1.44 1.32 2.54; H10 -1.02 1.87 1.66; H11 -2.38 0.84 2.22; C12 -1.70 2.33 3.66; H13 -0.78 2.86 3.95; H14 -2.08 1.82 4.57; H15 -2.45 3.08 3.37; O16 0.26 -1.58 1.91; C17 1.58 -2.20 2.09; C18 2.60 -1.29 2.63; H19 3.47 -1.77 3.09; C20 2.61 0.06 2.53; O21 1.50 0.80 2.12; C22 3.64 0.88 3.27; F23 4.04 2.00 2.60; F24 3.14 1.33 4.46; F25 4.75 0.16 3.54; C26 1.44 -3.45 2.95; F27 0.98 -3.22 4.21; F28 2.65 -4.06 3.09; F29 0.58 -4.36 2.41; Al(s) -0.58 -1.74 0.20; Al(s) 2.63 -2.66 0.21; Al(s) 1.55 1.18 0.20"}, "run_times": ["a search for a fragment's poses with the learned potential PET-MAD (167 atoms): 3,337 s on 16 vCPUs (Intel Xeon).", "relaxations with a learned potential, and not DFT (167 atoms): 53 s on one shared H100.", "rev-vdW-DF2 relaxation of a slab, 5 runs (138 to 167 atoms): 83 to 635 s each on 16 vCPUs (AMD EPYC, Intel Xeon).", "rev-vdW-DF2 single point on a slab, with a search for lower electronic states, 2 runs (138 atoms): 90 to 784 s each on 16 vCPUs (AMD EPYC).", "r²SCAN+rVV10 single point on a slab, with a search for lower electronic states, 2 runs (138 to 167 atoms): 339 to 424 s each on 16 vCPUs (AMD EPYC).", "optB88-vdW single point on a slab, with a search for lower electronic states, 2 runs (138 to 167 atoms): 152 to 184 s each on 16 vCPUs (AMD EPYC, Intel Xeon).", "RPBE single point on a slab, with a search for lower electronic states, 2 runs (138 to 167 atoms): 90 to 117 s each on 16 vCPUs (AMD EPYC).", "a run of the DFT code that needed more memory (167 atoms): 298 s on 16 vCPUs (AMD EPYC).", "rev-vdW-DF2 single point on a slab, with a search for lower electronic states (167 atoms): 475 s on 32 vCPUs (AMD EPYC).", "rev-vdW-DF2 force constants of an adsorbate by finite differences in the DFT code, 5 runs (167 atoms): 1,298 to 5,240 s each on 16 vCPUs (AMD EPYC, Intel Xeon)."]}